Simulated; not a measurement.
{"formula": "Ag7Zn3", "space_group": "C2/m", "property": "plasma frequency and Fermi velocity", "method": {"name": "r²SCAN", "program": "The DFT code and BoltzTraP2 26.3.1", "known_error": "In our tests on 28 metals, its plasma frequencies missed the measured ones by 13% in the median and were mostly too high, most of all in the magnets Fe and FeSn, at 1.7 and 2.6 times the measured."}, "notes": ["BoltzTraP2 interpolated the bands from 7641 irreducible k-points. The sums over the Fermi surface are at 300 K, without spin–orbit coupling. The plasma frequency is Drude's, unscreened. All electrons are taken to have one mean free path λ, which isn't calculated. Correlations that make electrons heavier are left out."], "values": {"plasma_frequency_eV": 8.17, "rms_fermi_velocity_1e5_m_per_s": 12.6, "resistivity_times_mean_free_path_1e-16_ohm_m2": 9.59, "lowest_plasma_frequency_eV": 7.72, "highest_plasma_frequency_eV": 8.39, "resistivity_times_mean_free_path_along_best_axis_1e-16_ohm_m2": 9.13, "resistivity_times_mean_free_path_along_worst_axis_1e-16_ohm_m2": 10.6}, "structure": {"cell": {"a": 14.429, "b": 4.084, "c": 5.66, "beta": 102.27}, "sites": [["Ag", "2a", 0, 0, 0], ["Ag", "4i", 0.2028, 0, 0.6149], ["Ag", "4i", 0.3917, 0, 0.1756], ["Ag", "4i", 0.4055, 0, 0.6826], ["Zn", "2c", 0, 0, 0.5], ["Zn", "4i", 0.1981, 0, 0.1149]], "relaxed_in": "r²SCAN", "starting_structure": "a calculated one from the Alexandria database"}, "ground_state": {"method": "r²SCAN", "program": "dft", "energy_above_hull_meV_per_atom": 17, "magnetic_order": "none"}, "notes_on_the_results": {"notes": ["The plasma frequency is 8.39 eV at 16° from a, 8.38 along b and 7.72 at 16° from the normal to the ab plane, with a root mean square of 8.17. On their own k-mesh, these sums have 0.26 states per eV and atom at the Fermi level.", "The resistivity times λ is 9.13 × 10⁻¹⁶ Ω m² along b, 9.15 at 18° from a and 10.6 at 18° from the normal to the ab plane, with a harmonic mean of 9.59."]}, "run_times": {"this_property": ["r²SCAN single point with band energies, 18 runs (10 atoms, 280 k-points): from 6 s (bands at 128 k-points) to 57 s (bands at 956 k-points) on 16 vCPUs, summing to 6.2 min.", "BoltzTraP2, band interpolation and Boltzmann transport, 4 runs (10 atoms, 6 bands): from 10 s (128 irreducible k-points) to 44 s (2,806 irreducible k-points) on 4 vCPUs (Intel Xeon), summing to 79 s.", "BoltzTraP2, band interpolation and Boltzmann transport (10 atoms, 6 bands, 7,641 irreducible k-points): 3.6 min on 32 vCPUs (AMD EPYC).", "Together these used 3.7 vCPU-hours."]}}